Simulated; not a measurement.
{"formula": "Cu9Zn2Ga", "space_group": "P4/mmm", "property": "plasma frequency and Fermi velocity", "method": {"name": "r²SCAN", "program": "The DFT code and BoltzTraP2 26.3.1", "known_error": "In our tests on 28 metals, its plasma frequencies missed the measured ones by 13% in the median and were mostly too high, most of all in the magnets Fe and FeSn, at 1.7 and 2.6 times the measured."}, "notes": ["BoltzTraP2 interpolated the bands from 5994 irreducible k-points. The sums over the Fermi surface are at 300 K, without spin–orbit coupling. The plasma frequency is Drude's, unscreened. All electrons are taken to have one mean free path λ, which isn't calculated. Correlations that make electrons heavier are left out."], "values": {"plasma_frequency_eV": 8.32, "rms_fermi_velocity_1e5_m_per_s": 10.6, "resistivity_times_mean_free_path_1e-16_ohm_m2": 7.69, "lowest_plasma_frequency_eV": 8.18, "highest_plasma_frequency_eV": 8.39, "resistivity_times_mean_free_path_along_best_axis_1e-16_ohm_m2": 7.44, "resistivity_times_mean_free_path_along_worst_axis_1e-16_ohm_m2": 8.24}, "structure": {"cell": {"a": 3.645, "c": 10.83}, "sites": [["Cu", "1a", 0, 0, 0], ["Cu", "2e", 0, 0.5, 0.5], ["Cu", "2g", 0, 0, 0.334], ["Cu", "4i", 0, 0.5, 0.1676], ["Zn", "2h", 0.5, 0.5, 0.3345], ["Ga", "1c", 0.5, 0.5, 0]], "relaxed_in": "r²SCAN", "starting_structure": "a calculated one from the Alexandria database"}, "ground_state": {"method": "r²SCAN", "program": "dft", "energy_above_hull_meV_per_atom": 5, "magnetic_order": "none"}, "notes_on_the_results": {"notes": ["The plasma frequency is 8.39 eV in the ab plane and 8.18 along c, with a root mean square of 8.32. On their own k-mesh, these sums have 0.28 states per eV and atom at the Fermi level.", "The resistivity times λ is 7.44 × 10⁻¹⁶ Ω m² in the ab plane and 8.24 along c, with a harmonic mean of 7.69."]}, "run_times": {"this_property": ["r²SCAN single point with band energies (12 atoms, 324 k-points, bands at 60 k-points): 26 s on 4 vCPUs (AMD EPYC).", "r²SCAN single point with band energies, 20 runs (12 atoms, 324 k-points): from 13 s (bands at 140 k-points) to 28 s (bands at 749 k-points) on 16 vCPUs (AMD EPYC), summing to 6.8 min.", "BoltzTraP2, band interpolation and Boltzmann transport, 5 runs (12 atoms): from 14 s (8 bands, 140 irreducible k-points) to 44 s (8 bands, 2,223 irreducible k-points) on 4 vCPUs (Intel Xeon), summing to 1.8 min.", "BoltzTraP2, band interpolation and Boltzmann transport (12 atoms, 8 bands, 5,994 irreducible k-points): 3.6 min on 32 vCPUs (AMD EPYC).", "Together these used 3.9 vCPU-hours."]}}